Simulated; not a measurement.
{"fragment": "CF2O", "formula": "COF2", "face": "Rh(211)", "about": "Part of a network of reactions for the thermal atomic layer deposition of Rh on itself. The slab was cut from the crystal at rev-vdW-DF2's lattice (a = 3.811 Å), and is 8.4 Å thick, with its lowest 50% of atoms held. It has (111) terraces three atoms wide, between (100) steps. In rev-vdW-DF2's tests of this slab with Cl, CO and an adatom, a finer k-mesh than the energies' moved an energy of adsorption by up to 0.02 eV (1.3%), a wider cell (where the site was the same) by 0.006 eV (0.4%), and more held layers by 0.03 eV (1.7%), where the percentages are of those energies' mean size. The clean slab has no moment in rev-vdW-DF2, but r²SCAN+rVV10 has a magnetic state that is 2 meV an atom lower, which isn't used.", "method": "Plane-wave PAW DFT. rev-vdW-DF2 made the structures and vibrations, from starts that learned potentials proposed, and r²SCAN+rVV10, optB88-vdW and RPBE are single points on those structures. optB88-vdW is close kin to rev-vdW-DF2, so their agreement shows little, and RPBE has no dispersion, so it binds large fragments too weakly. A star marks what is adsorbed. Each fragment is alone in its cell on a clean face, where a film that grows is crowded and rough. Energies are electronic, with no zero-point energy unless they say so. The slab is Rh72, with its lowest 36 atoms held, in a cell of 1.07 nm² by 25 Å, with a dipole correction. Its k-mesh is 2×2 shifted for structures and 3×3 for energies, which are extrapolated from a Gaussian smearing of 0.2 eV. Each energy had a search for lower electronic states. rev-vdW-DF2's also tested for a magnet, and the other methods have spin only where it found one. Free molecules and solids were relaxed in rev-vdW-DF2 too, in cells and meshes of their own, and each method has one cutoff for them and the slab. Atoms count as bonded within 1.22 times the sum of their covalent radii plus 0.1 Å, and hollows of different stacking aren't told apart. Wavenumbers are with the slab held still, so by the reduced mass the stretch of a bond to one of its atoms is too low, by up to about half where that atom is much the lighter.", "search": "The learned potential PET-MAD relaxed 112 starts, which were made by docking it at random sites. It then tried 64 changes to the lowest. Another learned potential relaxed 144 more starts. DFT relaxed 5 of the proposed structures.", "known_errors": ["Against 9 binding energies of H, O and small molecules on Ru, Rh and Ir, derived from measurements, the mean absolute error was 0.33 eV (29% of the mean size) in rev-vdW-DF2, 0.49 (43%) in r²SCAN+rVV10, 0.33 (29%) in optB88-vdW and 0.29 (25%) in RPBE. In rev-vdW-DF2, all of them were too strong. RPBE's error is mostly that of NH₃ and two alkanes, which it binds too weakly or not at all. In rev-vdW-DF2, 7 differences between them of over 0.2 eV (0.61 on average) were 25% off, and 100% had the right sign. So rev-vdW-DF2 missed our pass mark (0.2 eV and 25%, with differences under 50% off and 85% right in sign). Trends between faces are barely tested. No measured case had a halogen, a precursor or a large ligand, or was on Mo or a compound.", "A random 75 early fragments were searched again, about three times as hard and from another seed. In rev-vdW-DF2 that found a state over 0.1 eV lower (3% of a mean formation energy) in 6 of them, by at most 0.8 eV. The larger ones among them had had about 50 to 65 starts on PET-MAD, where later ones have 112."], "first_starts_that_became_something_else_on_PET-MAD": {"CFO* + F*": 8}, "adsorption_energy_eV": {"reaction": "CF2O(g) → CF2O*", "rev-vdW-DF2": -0.87, "r²SCAN+rVV10": -1.16, "optB88-vdW": -0.91, "RPBE": -0.04, "range": "1.12 eV, 150% of their mean size (0.29 eV without RPBE)", "signs": "agree"}, "formation_energy_eV": {"reaction": "H2O(g) + CH4(g) + 2 HF(g) → CF2O* + 4 H2(g)", "rev-vdW-DF2": 1.89, "r²SCAN+rVV10": 1.84, "optB88-vdW": 1.77, "RPBE": 2.95, "range": "1.18 eV, 56% of their mean size (0.12 eV without RPBE)", "signs": "agree"}, "desorption": {"about": "Whole, by detailed balance with an ideal gas, assuming that every collision sticks with no barrier, on 15 sites a nm². It may react sooner. The adsorbate's atoms vibrate harmonically on a rigid slab, with imaginary modes and those under 50 cm⁻¹ raised to that, which understates the entropy of what is loosely bound.", "°C": [200, 300, 400], "rev-vdW-DF2_zero_point_change_on_adsorbing_eV": -0.01, "free_energy_of_adsorption_at_10_Pa_eV": {"rev-vdW-DF2": [0.41, 0.67, 0.93], "r²SCAN+rVV10": [0.12, 0.38, 0.64], "optB88-vdW": [0.37, 0.63, 0.89]}, "log10_rate_constant_per_s": {"rev-vdW-DF2": [8.4, 9.9, 10.9], "r²SCAN+rVV10": [5.2, 7.3, 8.7], "optB88-vdW": [7.9, 9.5, 10.6], "range": [3.2, 2.6, 2.2]}, "unbound_at_this_structure_or_too_weakly_bound_for_a_rate_in": ["RPBE"]}, "in_rev-vdW-DF2": {"bonded": "O to 2 Rh; C to 1 Rh", "bonds_to_the_slab_Å": {"O1–Rh(s)": [2.15, 2.15], "C2–Rh(s)": [2.06]}, "own_bonds_Å": {"O1–C2": 1.36, "C2–F3": 1.38, "C2–F4": 1.38}, "bader_charge_e": -0.66, "bader_charges_e": {"O1": -0.95, "C2": 1.54, "F3": -0.62, "F4": -0.62}, "work_function_eV": {"clean": 5.15, "with_it": 5.62}, "d_band_centre_of_the_bonded_atoms_when_clean_eV": -1.68, "largest_move_of_a_slab_atom_Å": 0.11, "wavenumbers_cm-1": "66 117 140 212 222 351 509 526 706 875 959 1012", "poses_and_their_eV_above_it_on_the_structures_mesh": [["O to 2 Rh; C to 1 Rh", 0.0], ["O to 1 Rh; C to 1 Rh", 0.02], ["O to 2 Rh; C to 1 Rh", 0.14], ["O to 1 Rh; C to 1 Rh", 0.3]], "structure_Å": "O1 0.00 0.00 1.60; C2 -0.86 -1.05 1.43; F3 -0.37 -2.18 2.05; F4 -2.06 -0.79 2.05; Rh(s) 1.42 -0.41 0.03; Rh(s) -0.68 1.31 0.03; Rh(s) -1.03 -1.27 -0.62"}, "doubts": ["Some of these results are doubtful; see the notes after them."], "notes_on_the_results": {"doubts": ["In DFT 1 of its 5 starts didn't stay whole, and the lowest of those became CFO* + F*, so this minimum may be a high and short-lived one, whose energy is no guide to how strongly the face binds it."]}, "run_times": ["a search for a fragment's poses with the learned potential PET-MAD (76 atoms): 484 s on 16 vCPUs (AMD EPYC).", "relaxations with a learned potential, and not DFT (76 atoms): 34 s on one shared H100.", "rev-vdW-DF2 relaxation of a slab, 6 runs (72 to 76 atoms): 34 to 172 s each on 16 vCPUs (AMD EPYC, Intel Xeon).", "rev-vdW-DF2 single point on a slab, with a search for lower electronic states, 4 runs (72 to 76 atoms): 25 to 483 s each on 16 vCPUs (AMD EPYC).", "r²SCAN+rVV10 single point on a slab, with a search for lower electronic states, 2 runs (72 to 76 atoms): 122 to 327 s each on 16 vCPUs (AMD EPYC, Intel Xeon).", "optB88-vdW single point on a slab, with a search for lower electronic states, 2 runs (72 to 76 atoms): 38 to 157 s each on 16 vCPUs (AMD EPYC, Intel Xeon).", "RPBE single point on a slab, with a search for lower electronic states, 2 runs (72 to 76 atoms): 29 to 142 s each on 16 vCPUs (AMD EPYC, Intel Xeon).", "rev-vdW-DF2 force constants of an adsorbate by finite differences in the DFT code (76 atoms): 907 s on 16 vCPUs (Intel Xeon)."]}